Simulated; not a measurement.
{"formula": "LiDySn", "space_group": "P6_3mc", "property": "surface energy and work function", "of": {"face": "(1 0 -1 1)", "terminations": ["Li, with 2 Sn at 0.33 Å and LiDy4 at 0.64 Å beneath it as cut", "Sn, with Sn at 0.16 Å and Li2Dy3 at 0.40 Å beneath it as cut"]}, "method": {"name": "r²SCAN on a slab", "program": "our DFT code", "known_error": "In our r²SCAN tests, work functions were 0.2 eV too low on average and up to 0.7 (37 faces of 16 crystals), and five elements' mean surface energies within 21% of measurement; compounds' are untested."}, "notes": ["The surface stress is rough: in our test on one face of a metal, it went from 0.8 to 1.9 N/m with the mesh and the thickness.", "The cut breaks 11.8 Dy–Sn (3.17 to 3.34 Å), 11.8 Li–Dy (3.10 to 3.44 Å), 5.9 Li–Sn (2.70 to 3.23 Å) and 3.9 Dy–Dy (3.67 to 3.69 Å) bonds per nm², for the two new faces together.", "The slab's two sides differ, so its energy and stress are their means, and any pair of numbers is in the order of the terminations.", "The slab is bare and stoichiometric. A learned potential (PET-OMat) chose its cut and starting positions, from which r²SCAN relaxed it, with its middle held. A reconstruction may have been missed, and no other thickness was tried.", "The values leave out spin–orbit coupling.", "The remaining notes are on the crystal's structure and ground state.", "Dy is calculated as trivalent, with its 4f electrons held in the core, so their moment and levels are left out. Its PAW file is pslibrary's, regenerated with an added f projector that was set by agreement with VASP.", "The ground state's values with spin–orbit coupling are our DFT code's without it, plus the changes that VASP finds in r²SCAN, since our DFT code can't add it with our PAW files that hold 4f electrons in the core."], "caution": "The crystal's structure or ground state is in some doubt; see the notes after the results.", "structure": {"cell": {"a": 9.315, "c": 7.349}, "sites": [["Li", "2b", "1/3", "2/3", 0], ["Li", "6c", 0.1668, 0.8332, 0.3818], ["Dy", "2a", 0, 0, 0.1729], ["Dy", "6c", 0.4883, 0.5117, 0.679], ["Sn", "2b", "1/3", "2/3", 0.4135], ["Sn", "6c", 0.1667, 0.8333, 0.9429]], "relaxed_in": "r²SCAN", "starting_structure": "a calculated one from the Materials Project", "slab": {"atoms": 48, "thickness_A": 10.9, "surface_cell": {"a": 9.32, "b": 11.87, "gamma": 66.9}}}, "values": {"mean_surface_energy_J_per_m2": 1.12, "work_function_eV": [3.57, 3.66], "mean_tensile_surface_stress_averaged_over_directions_N_per_m": 0.4, "outer_atoms_move_out_from_slab_middle_A": [{"Li": -0.04}, {"Sn": -0.18}]}, "ground_state": {"method": "r²SCAN", "program": "our DFT code", "energy_above_hull_meV_per_atom": 0, "magnetic_order_without_4f_moments": "none"}, "notes_on_the_results": {"notes": ["Another cut of this face gives 1.12 J/m², as the mean of its two sides.", "The remaining notes are on the crystal's structure and ground state.", "The ground state's bands, in r²SCAN, touch or overlap only slightly, and that functional can close a real gap."]}, "run_times": {"this_property": ["The learned potential PET-OMat, first guess at the structure, which DFT may not use (24 atoms): 9 s on 4 vCPUs (Intel Xeon).", "The learned potential PET-OMat, screening and relaxations of candidate slabs, 4 runs: from 85 s (at most 112 atoms, 1 face) to 5.5 min (at most 112 atoms, 10 faces) on 16 vCPUs (AMD EPYC), summing to 12 min.", "Our DFT code, r²SCAN relaxation in a fixed cell, 7 runs (cell with vacuum): from 55 s (48 atoms, 16 k-points, 6 steps) to 5.5 min (96 atoms, 12 k-points, 7 steps) on 16 vCPUs (AMD EPYC), summing to 13 min.", "Our DFT code, r²SCAN single point, 11 runs: from 23 s (24 atoms, 324 k-points) to 8.5 min (96 atoms, 20 k-points, cell with vacuum) on 16 vCPUs, summing to 22 min.", "Together these used 12 vCPU-hours.", "These runs were for 7 cuts of its faces together."]}}